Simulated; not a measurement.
{"formula": "Nb4CoRu5", "space_group": "C2/m", "property": "relaxed structure and formation energy", "method": {"name": "r²SCAN", "program": "dft", "known_error": "On magnetic metals in our tests, it missed measured formation enthalpies by 0.08 eV per atom and volumes by 2% on average. Its competing phases and elements may have used any of our builds. Put on one zero, their energies agreed within 0.13 meV per atom in nine of ten, but about one magnetic run in fifty ended in another state."}, "notes": ["A learned potential took the relaxation's first steps, and DFT finished it. No distortion of lower symmetry was looked for, except any that an order of spins or orbitals brings, so the crystal may be unstable against one.", "The hull is built from a list of measured and predicted phases of these elements, in the same method. Most of those were relaxed by a learned potential and then loosely by DFT, which in a few left the potential's cell as it was.", "In our tests the cohesive energies of 22 transition metals missed by 0.4 eV per atom on average, and a compound carries its elements' errors in proportion.", "The states at the Fermi level are averaged over about 0.1 eV.", "A label such as Nb1 counts that element's sites, in the structure's order.", "The formation energy is relative to bcc Nb, ferromagnetic fcc Co (lower in r²SCAN than its usual form) and hcp Ru.", "Our list of phases has no other structure of this formula, so none was compared.", "r²SCAN puts the magnetic metals Cr, Fe and Co too low in energy beside many of their compounds, so one that has been made can seem unstable, most of all where that element is among its competing phases. In our tests, the formation energies of CoSb, Co₂P, Zr₂Co, HfCo₂, FeGe, FeSi and Cr₃Si lay about 0.1 to 0.2 eV per atom above measured ones, but those of Pt's alloys with Cr or Fe (CrPt₃, FePt, FePt₃ and Fe₃Pt) lay about as far below.", "r²SCAN can give a metal moments that are too large, or that the real one lacks, and can choose the wrong order."], "caution": "Some of these results are doubtful; see the notes after them.", "structure": {"cell": {"a": 14.421, "b": 4.272, "c": 5.321, "beta": 112.02}, "sites": [["Nb", "4i", 0.1957, 0, 0.1266], ["Nb", "4i", 0.4189, 0, 0.6622], ["Co", "2a", 0, 0, 0], ["Ru", "2c", 0, 0, 0.5], ["Ru", "4i", 0.2017, 0, 0.6146], ["Ru", "4i", 0.3826, 0, 0.1366]], "relaxed_in": "r²SCAN", "before_relaxation": {"source": "a calculated one from the Alexandria database", "space_group": "C2/m", "cell": {"a": 14.331, "b": 4.238, "c": 5.406, "beta": 110.06}, "sites": [["Nb", "4i", 0.1944, 0, 0.1291], ["Nb", "4i", 0.4175, 0, 0.6596], ["Co", "2a", 0, 0, 0], ["Ru", "2c", 0, 0, 0.5], ["Ru", "4i", 0.2041, 0, 0.6225], ["Ru", "4i", 0.3865, 0, 0.1413]]}}, "values": {"formation_energy_eV_per_atom": -0.25, "energy_above_hull_meV_per_atom": 22, "cohesive_energy_eV_per_atom": 6.44, "band_gap_eV": 0.0, "states_at_fermi_level_per_eV_per_atom": 0.42, "unenhanced_sommerfeld_coefficient_mJ_per_K2_per_mol_of_atoms": 0.99, "density_g_per_cm3": 10.23, "volume_Å3_per_atom": 15.19, "magnetic_order": "ferromagnetic", "kind_of_order_is_decided_in_this_method": false, "net_moment_μB_per_formula_unit": 1.86, "dimensions_of_bonding": 3, "is_polar": false, "nearest_neighbours_Å": {"Nb–Ru": 2.57, "Nb–Co": 2.64, "Co–Ru": 2.66}, "neighbours": {"Nb1": "7 Ru at 2.57 to 2.76 Å, 1 Co at 2.64 Å and 5 Nb (2 at 3.15, 2 at 3.23 and 1 at 3.41 Å)", "Nb2": "8 Ru at 2.65 to 3.05 Å, 2 Co at 2.75 Å and 5 Nb at 3.15 to 3.48 Å", "Co": "6 Nb (2 at 2.64 and 4 at 2.75 Å) and 6 Ru (2 at 2.66 and 4 at 2.98 Å) [distorted cuboctahedron]", "Ru1": "2 Co at 2.66 Å, 4 Nb at 2.73 Å and 6 Ru (2 at 2.74 and 4 at 2.95 Å) [cuboctahedron]", "Ru2": "7 Nb at 2.57 to 3.05 Å and 6 Ru at 2.74 to 3.04 Å", "Ru3": "6 Nb at 2.57 to 2.76 Å, 5 Ru (2 at 2.95, 2 at 3.00 and 1 at 3.01 Å) and 2 Co at 2.98 Å"}, "lowest_mixture_of_other_formulas": [{"formula": "NbRu", "space_group": "Immm", "share_of_atoms": 0.5, "formation_energy_eV_per_atom": -0.309, "structure_is_by_analogy": true}, {"formula": "Nb3Ru5", "space_group": "Pbam", "share_of_atoms": 0.4, "formation_energy_eV_per_atom": -0.292, "structure_is_from": "our own calculations"}, {"formula": "Co", "share_of_atoms": 0.1}], "energy_above_that_mixture_meV_per_atom": 22}, "notes_on_the_results": {"notes": ["The magnetic order is undecided, since the lowest states are too close to rank with confidence.", "A non-collinear magnetic order, of which none was calculated, is likely to be lower."]}, "run_times": {"relaxation_and_ground_state": ["The learned potential PET-OMat, first guess at the structure, which DFT may not use (10 atoms): 10 s on 4 vCPUs (AMD EPYC).", "r²SCAN single point, 2 runs (10 atoms): 14 s (200 k-points, light settings) and 22 s (72 k-points, spin-polarised) on 4 vCPUs (AMD EPYC).", "r²SCAN single point, 15 runs (spin-polarised): from 9 s (10 atoms, 200 k-points, light settings) to 3.1 min (40 atoms, 144 k-points) on 16 vCPUs (AMD EPYC), summing to 8.8 min.", "r²SCAN relaxation, 2 runs (spin-polarised): 26 s (10 atoms, 243 k-points, 7 steps) and 5.5 min (40 atoms, 144 k-points, 5 steps) on 16 vCPUs (AMD EPYC).", "r²SCAN single point with band energies (10 atoms, 576 k-points, bands at 465 k-points, spin-polarised): 42 s on 16 vCPUs (AMD EPYC).", "Together these used 4.2 vCPU-hours."]}}